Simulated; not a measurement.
{"step": "CH3CH(CH3)OH* → CH3C(CH3)OH* + H*", "covered_by": "(EtCp)*, 3 in the cell, or 1.9 a nm²", "abbreviations": {"EtCp": "ethylcyclopentadienyl, C7H9"}, "face": "Rh(111)", "about": "Part of a network of reactions for the thermal atomic layer deposition of Rh on itself. The slab was cut from the crystal at rev-vdW-DF2's lattice (a = 3.811 Å), and is 6.6 Å thick, with its lowest 50% of atoms held. In rev-vdW-DF2's tests of this slab with Cl, CO and an adatom, a finer k-mesh than the energies' moved an energy of adsorption by up to 0.01 eV (0.6%), a wider cell (where the site was the same) by 0.04 eV (2.1%), and more held layers by 0.06 eV (3.0%), where the percentages are of those energies' mean size. The clean slab has no moment in rev-vdW-DF2, but r²SCAN+rVV10 has a magnetic state that is 3 meV an atom lower, which isn't used.", "method": "Plane-wave PAW DFT in our DFT code. rev-vdW-DF2 made the structures and vibrations, from starts that learned potentials proposed, and r²SCAN+rVV10, optB88-vdW and RPBE are single points on those structures. optB88-vdW is close kin to rev-vdW-DF2, so their agreement shows little. RPBE has no dispersion, so it binds large fragments too weakly, to the slab and to each other. A star marks what is adsorbed. Energies are electronic, with no zero-point energy unless they say so. PET-MAD ran with D3 dispersion. The slab is Rh100, with its lowest 50 atoms held, in a cell of 1.57 nm² by 25 Å, with a dipole correction. Its k-mesh is 2×2 shifted for structures and 3×3 for energies, which are extrapolated from a Gaussian smearing of 0.2 eV. Each energy had a search for lower electronic states. rev-vdW-DF2's also tested for a magnet, and the other methods have spin only where it found one. In a bond or a structure the slab's atoms are marked (s) and the layer's (l), and z is from the slab's highest atom under the layer alone. Atoms count as bonded within 1.22 times the sum of their covalent radii plus 0.1 Å, and hollows of different stacking aren't told apart. Wavenumbers are with the slab held still, so by the reduced mass the stretch of a bond to one of its atoms is too low, by up to about half where that atom is much the lighter. The layer is held still too, so the stretch of a heavy atom's bond to one of its light atoms can be several times too low. The layer's copies are spectators, and whatever the equation names is added to them. Every structure has that same count, which stay whole on the slab but are arranged anew, and its energy is taken against the layer alone, as its own search arranged it, which needn't be the lowest way. What is added can squeeze the spectators into the rest of a small cell, which can cost more than on a wide face at this coverage. Only a metal atom that is added, bare or in a complex, may bond to spectators, and not if one of its ligands is their like. Any other bond to one counts as another species, and so as another step. Whether such a layer would form, or last at a process's temperature, isn't tested here. Each reactant and product is at its lowest found, in a cell of its own with the whole layer.", "the_layer_alone_in_rev-vdW-DF2": {"copies_by_their_bonds": {"C to 1 Rh (×5)": 3}}, "search": "The learned potential PET-MAD began 18 scans and 40 guesses with the bonds half made, tried tops in 112 further arrangements of the spectators, and refined the lowest. DFT tried 3 of its lowest paths, and a lower one may exist. Moves between sites, of the spectators too, are taken to be faster than the step.", "known_errors": ["Against 15 barriers of small molecules on Ru, Rh, Ir and NiAl, derived from measurements (three are those of functionals that match molecular beams, one of them RPBE), the mean absolute error was 0.41 eV (46% of the mean size) in rev-vdW-DF2, 0.50 (55%) in r²SCAN+rVV10, 0.35 (39%) in optB88-vdW and 0.16 (18%) in RPBE. On average rev-vdW-DF2 put the 7 from the gas 0.56 eV (77%) too low, the 5 splittings on the surface 0.29 eV (31%) too low and the 3 recombinations 0.28 eV (22%) too high. In rev-vdW-DF2, 29 differences between them of over 0.2 eV (0.87 on average) were 58% off, and 86% had the right sign. So rev-vdW-DF2 missed our pass mark (0.2 eV and 25%, with differences under 50% off and 85% right in sign). RPBE met it. Trends between faces are barely tested. No measured case had a halogen, a precursor or a large ligand, or was on Mo or a silicide.", "That check is of clean faces. Among spectators only two values were checked, water's binding among O on Ru and CO's barrier to burning among O on Rh (with 0.44 of a layer, against the measured 0.5), and the mean absolute error was 0.18 eV (20% of the mean size) in rev-vdW-DF2, 0.33 (37%) in r²SCAN+rVV10, 0.18 (21%) in optB88-vdW and 0.27 (30%) in RPBE. These are too few for a pass.", "A lower arrangement may exist. A fragment that is no step's reactant has seldom had such a start.", "Of 161 random states and tops on covered faces, a search twice as long from another seed found one lower by over 0.1 eV for 29 (18%), by 1.12 eV at most, and only a higher one for 25. It found one for 1 of the 2 that had none.", "In 14 random cases with no spin in the narrower cells, VASP's r²SCAN+rVV10 gave the saddles' heights over their two ends within 0.008 eV of this program's on average (1.0% of their mean size), and 0.04 eV at worst."], "outcome": "The top is a saddle that was converged on DFT's forces, with a negative curvature along its mode. DFT relaxations from its two sides gave the structures before and after it. Those could stop at 0.05 eV/Å, so either may be a shelf and no true minimum.", "top_above_the_reactants_eV": {"covered": {"rev-vdW-DF2": 0.8, "r²SCAN+rVV10": 0.84, "optB88-vdW": 0.89, "RPBE": 0.93, "range": "0.13 eV, 15% of their mean size (0.09 eV without RPBE)"}, "clean": {"rev-vdW-DF2": 0.79, "r²SCAN+rVV10": 0.76, "optB88-vdW": 0.88, "RPBE": 1.1}}, "top_above_the_free_molecule_eV": {"covered": {"rev-vdW-DF2": 0.11, "r²SCAN+rVV10": 0.04, "optB88-vdW": 0.06, "RPBE": 0.99, "range": "0.95 eV, 317% of their mean size (0.07 eV without RPBE)", "signs": "agree"}, "clean": {"rev-vdW-DF2": -0.04, "r²SCAN+rVV10": -0.27, "optB88-vdW": -0.02, "RPBE": 1.16}}, "rise_of_the_top_from_the_clean_face_eV": {"rev-vdW-DF2": 0.15, "r²SCAN+rVV10": 0.31, "optB88-vdW": 0.08, "RPBE": -0.18, "range": "0.49 eV, 272% of their mean size (0.23 eV without RPBE)", "signs": "differ, but only by RPBE's"}, "rates": {"about": "By transition-state theory, at kT/h over the highest in free energy of the top and the two sides, with no tunnelling, diffusion or count of equivalent paths. Where two fragments meet, a constant is per site, and is to be multiplied by both coverages. The adsorbate's atoms vibrate harmonically on a rigid slab, with imaginary modes and those under 50 cm⁻¹ raised to that, which understates the entropy of what is loosely bound. They leave out the layer's own vibrations and the entropy of its arrangements. The products apart have no energy here, so no rise to them is counted.", "°C": [200, 300, 400], "forward": {"rev-vdW-DF2_zero_point_change_to_the_top_eV": -0.19, "rev-vdW-DF2_prefactor_over_the_top_at_300_°C_per_s": "4.2e+12", "log10_rate_constant_per_s": {"rev-vdW-DF2": [6.0, 7.2, 8.1], "r²SCAN+rVV10": [5.6, 6.9, 7.8], "optB88-vdW": [5.1, 6.5, 7.5], "RPBE": [4.7, 6.1, 7.2], "range": [1.3, 1.1, 0.9], "range_without_RPBE": [0.9, 0.7, 0.6]}}, "from_the_gas": {"about": "Of an ideal gas that is trapped at every collision, and then either leaves or takes this step, on 15 sites a nm². It assumes a free way to where the path begins, which may be a ready hole in the layer, so the real chance may be orders of magnitude lower.", "collisions_per_site_and_s_at_10_Pa": [10000.0, 9500.0, 8700.0], "log10_chance_per_collision_if_the_way_in_is_free": {"rev-vdW-DF2": [-3.6, -3.5, -3.4], "r²SCAN+rVV10": [-2.8, -2.8, -2.8], "optB88-vdW": [-3.0, -3.1, -3.0], "RPBE": [-12.9, -11.2, -10.0], "range": [10.1, 8.4, 7.2], "range_without_RPBE": [0.8, 0.7, 0.6]}}}, "in_rev-vdW-DF2": {"apart": {"CH3CH(CH3)OH*": "no bond to the slab", "H*": "H to 3 Rh"}, "along_the_path": {"before": {"eV_against_the_top_on_the_structures_mesh": -0.79, "parting_C5–H6_Å": 1.13, "bonded": "no bond to the slab"}, "top": {"eV_against_the_top_on_the_structures_mesh": 0.0, "parting_C5–H6_Å": 1.57, "bonded": "C to 1 Rh; H to 1 Rh"}, "after": {"eV_against_the_top_on_the_structures_mesh": -0.59, "parting_C5–H6_Å": 2.49, "bonded": "C to 1 Rh; H to 3 Rh"}}, "at_the_top": {"bonds_to_the_slab_Å": {"C5–Rh(s)": [2.43], "H6–Rh(s)": [1.65]}, "own_bonds_Å": {"C1–C5": 1.52, "C5–C7": 1.52, "C5–O11": 1.4}, "bader_charge_e": -0.05, "bader_charges_e": {"C1": 0.03, "C5": 0.45, "C7": 0.02, "O11": -1.07}, "work_function_eV": {"the_layer_alone": 3.77, "with_it": 3.81}, "wavenumbers_cm-1": "888i 53 62 72 126 173 230 257 299 351 408 448 471 506 781 907 952 967 1046 1086 1178 1295 1330 1345 1395 1403 1418 1430 1800 2864 2912 2929 2975 2987 3012 3230", "to_the_nearest_spectators_Å": ["H2–H(l) 2.60", "H12–H(l) 2.63", "H3–H(l) 2.75"], "structure_Å": "C1 0.00 0.00 3.16; H2 -0.91 0.59 2.98; H3 -0.20 -1.05 2.90; H4 0.26 0.05 4.23; C5 1.16 0.56 2.35; H6 0.33 0.06 1.12; C7 1.45 2.00 2.75; H8 0.60 2.66 2.51; H9 2.34 2.40 2.24; H10 1.62 2.03 3.84; O11 2.25 -0.29 2.54; H12 2.98 0.01 1.94; Rh(s) 1.14 0.87 -0.06; H(l) -3.09 -0.73 2.47; H(l) 4.59 -2.00 2.53; H(l) -0.08 -3.73 2.29"}}, "notes": ["CH3CH(CH3)OH* is bound differently on the clean face (O to 1 Rh), so the two faces' values are of unlike states.", "Some of the clean face's values are from a cell of another width."], "doubts": ["The barrier to getting through the layer from the gas has no estimate here, and may be what limits this step."], "run_times": ["a search for a fragment's layers with the learned potential PET-MAD (196 atoms): 5,414 s on 16 vCPUs (AMD EPYC).", "anneals by molecular dynamics, and relaxations with a learned potential, and not DFT (148 atoms): 151 s on one shared H100.", "relaxations with a learned potential, and not DFT (148 atoms): 2 s on one shared H100.", "rev-vdW-DF2 relaxation of a slab in our DFT code, 4 runs (148 atoms): 280 to 813 s each on 16 vCPUs (AMD EPYC).", "rev-vdW-DF2 single point on a slab in our DFT code, with a search for lower electronic states, 4 runs (148 to 160 atoms): 108 to 1,848 s each on 16 vCPUs (AMD EPYC, Intel Xeon).", "a search for a fragment's poses with the learned potential PET-MAD (112 atoms): 1,099 s on 16 vCPUs (AMD EPYC).", "a search for a step's saddles with the learned potential PET-MAD, 2 runs (112 to 160 atoms): 1,420 to 2,998 s each on 16 vCPUs (AMD EPYC, Intel Xeon).", "a search for a fragment's poses among spectators with the learned potential PET-MAD (160 atoms): 816 s on 16 vCPUs (Intel Xeon).", "rev-vdW-DF2 search for a saddle and its ends in our DFT code, with the learned potential PET-MAD choosing the steps (160 atoms): 2,029 s on 16 vCPUs (AMD EPYC).", "r²SCAN+rVV10 single point on a slab in our DFT code, with a search for lower electronic states, 2 runs (148 to 160 atoms): 562 to 574 s each on 16 vCPUs (AMD EPYC, Intel Xeon).", "optB88-vdW single point on a slab in our DFT code, with a search for lower electronic states, 2 runs (148 to 160 atoms): 160 to 185 s each on 16 vCPUs (AMD EPYC, Intel Xeon).", "RPBE single point on a slab in our DFT code, with a search for lower electronic states, 2 runs (148 to 160 atoms): 102 to 149 s each on 16 vCPUs (AMD EPYC).", "rev-vdW-DF2 force constants of an adsorbate by finite differences in our DFT code, 2 runs (160 atoms): 2,022 to 5,323 s each on 16 vCPUs (Intel Xeon)."]}